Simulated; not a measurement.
{"fragment": "Co(CO)4", "formula": "CoC4O4", "covered_by": "H*, 9 in the cell, or 8.1 a nm²", "face": "CoSi₂(111)", "about": "Part of a network of reactions for the thermal atomic layer deposition of CoSi2 on itself. The slab was cut from the crystal at rev-vdW-DF2's lattice (a = 5.349 Å), and is 10.7 Å thick, with its lowest 50% of atoms held and Si outermost. In rev-vdW-DF2 it had the lowest surface energy of 18 endings of 9 low-index faces that aren't polar, each in its smallest cell, at chemical potentials midway between those of the film's equilibria with its two neighbouring solids. In rev-vdW-DF2's tests of this slab with Cl, CO and an adatom, a finer k-mesh than the energies' moved an energy of adsorption by up to 0.02 eV (1.6%), a wider cell (where the site was the same) by 0.01 eV (1.2%), and more held layers by 0.09 eV (7.5%), where the percentages are of those energies' mean size.", "method": "Plane-wave PAW DFT in our DFT code. rev-vdW-DF2 made the structures and vibrations, from starts that learned potentials proposed, and r²SCAN+rVV10, optB88-vdW and RPBE are single points on those structures. optB88-vdW is close kin to rev-vdW-DF2, so their agreement shows little. RPBE has no dispersion, so it binds large fragments too weakly, to the slab and to each other. A star marks what is adsorbed. Energies are electronic, with no zero-point energy unless they say so. PET-MAD ran with D3 dispersion. The slab is Co36Si72, with its lowest 54 atoms held, in a cell of 1.12 nm² by 30 Å, with a dipole correction. Its k-mesh is 2×2 shifted for structures and 3×3 shifted for energies, which are extrapolated from a Gaussian smearing of 0.2 eV. Each energy had a search for lower electronic states. rev-vdW-DF2's also tested for a magnet, and the other methods have spin only where it found one. In a bond or a structure the slab's atoms are marked (s) and the layer's (l), and z is from the slab's highest atom under the layer alone. Atoms count as bonded within 1.22 times the sum of their covalent radii plus 0.1 Å, and hollows of different stacking aren't told apart. Wavenumbers are with the slab held still, so by the reduced mass the stretch of a bond to one of its atoms is too low, by up to about half where that atom is much the lighter. The layer is held still too, so the stretch of a heavy atom's bond to one of its light atoms can be several times too low. The layer's copies are spectators, and whatever the equation names is added to them. Every structure has that same count, which stay whole on the slab but are arranged anew, and its energy is taken against the layer alone, as its own search arranged it, which needn't be the lowest way. What is added can squeeze the spectators into the rest of a small cell, which can cost more than on a wide face at this coverage. Only a metal atom that is added, bare or in a complex, may bond to spectators, and not if one of its ligands is their like. Any other bond to one counts as another species, and so as another step. Whether such a layer would form, or last at a process's temperature, isn't tested here.", "the_layer_alone_in_rev-vdW-DF2": {"copies_by_their_bonds": {"H to 1 Co and 1 Si": 8, "H to 1 Si": 1}}, "known_errors": ["Against 9 binding energies of H, O and small molecules on Ru, Rh and Ir, derived from measurements, the mean absolute error was 0.33 eV (29% of the mean size) in rev-vdW-DF2, 0.49 (43%) in r²SCAN+rVV10, 0.33 (29%) in optB88-vdW and 0.29 (25%) in RPBE. In rev-vdW-DF2, all of them were too strong. RPBE's error is mostly that of NH₃ and two alkanes, which it binds too weakly or not at all. In rev-vdW-DF2, 7 differences between them of over 0.2 eV (0.61 on average) were 25% off, and 100% had the right sign. So rev-vdW-DF2 missed our pass mark (0.2 eV and 25%, with differences under 50% off and 85% right in sign). Trends between faces are barely tested. No measured case had a halogen, a precursor or a large ligand, or was on Mo or a compound.", "In all 26 whole reactions that were checked against tabulated enthalpies (of metal halides, carbonyls and RuO₄), all four methods put the way from the gaseous precursor to the film too far uphill, by a mean 1.6 to 1.9 eV a molecule (47% to 57% of the mean size). Their spread doesn't show this error, and how it's shared among the steps is unknown.", "That check is of clean faces. Among spectators only two values were checked, water's binding among O on Ru and CO's barrier to burning among O on Rh (with 0.44 of a layer, against the measured 0.5), and the mean absolute error was 0.18 eV (20% of the mean size) in rev-vdW-DF2, 0.33 (37%) in r²SCAN+rVV10, 0.18 (21%) in optB88-vdW and 0.27 (30%) in RPBE. These are too few for a pass.", "A lower arrangement may exist. A fragment that is no step's reactant has seldom had such a start.", "Of 161 random states and tops on covered faces, a search twice as long from another seed found one lower by over 0.1 eV for 29 (18%), by 1.12 eV at most, and only a higher one for 25. It found one for 1 of the 2 that had none.", "In 14 random cases with no spin in the narrower cells, VASP's r²SCAN+rVV10 gave the saddles' heights over their two ends within 0.008 eV of this program's on average (1.0% of their mean size), and 0.04 eV at worst."], "search": "The learned potential PET-MAD relaxed 56 starts, and then 32 changes to the lowest. The starts brought the free molecule down onto the layer or into a hole in it, or took its poses from the clean face, so a lower form may lie behind a barrier. Another learned potential relaxed the lowest again. DFT relaxed 6 of the proposed structures.", "reaction": "Co(CO)4(g) → Co(CO)4*", "its_energy_eV": {"covered": {"rev-vdW-DF2": -1.91, "r²SCAN+rVV10": -2.07, "optB88-vdW": -1.84, "RPBE": -0.51, "range": "1.56 eV, 99% of their mean size (0.23 eV without RPBE)", "signs": "agree"}, "clean": {"rev-vdW-DF2": -1.89, "r²SCAN+rVV10": -2.08, "optB88-vdW": -1.81, "RPBE": -0.58}}, "rise_from_the_clean_face_eV": {"rev-vdW-DF2": -0.02, "r²SCAN+rVV10": 0.01, "optB88-vdW": -0.03, "RPBE": 0.07, "range": "0.10 eV, of values near zero (0.04 eV without RPBE)", "signs": "too near zero to tell"}, "entrance": "PET-MAD pressed the molecule through the layer onto the slab and lifted it off in several ways, and DFT relaxed only the highest point of the lowest one or two, with the height of its centre held and springs that keep its bonds from stretching far, which can raise it. A point whose layer then moved by over 0.8 Å is passed over, so the easiest way in may be lower. It lay 2.9 Å from the slab, and at -0.60 eV against the free molecule in rev-vdW-DF2. So no clear barrier over the gas was seen, but the potential may hide one further in.", "in_rev-vdW-DF2": {"bonded": "Co to 1 Co and 1 Si; C to 1 Co and 1 Si; O to 1 Si", "bonded_on_the_clean_face": "Co to 1 Co and 1 Si; C to 1 Co and 1 Si; O to 1 Si", "bonds_to_the_slab_Å": {"Co1–Si(s)": [2.54], "Co1–Co(s)": [2.67], "C2–Co(s)": [1.82], "C2–Si(s)": [2.11], "O3–Si(s)": [1.85]}, "own_bonds_Å": {"Co1–C2": 1.84, "C2–O3": 1.27, "Co1–C4": 1.8, "C4–O5": 1.15, "Co1–C6": 1.78, "C6–O7": 1.15, "Co1–C8": 1.79, "C8–O9": 1.15}, "bader_charge_e": -0.9, "bader_charges_e": {"Co1": 0.53, "C2": 0.32, "O3": -1.25, "C4": 0.94, "O5": -1.12, "C6": 0.94, "O7": -1.11, "C8": 0.96, "O9": -1.1}, "work_function_eV": {"the_layer_alone": 4.48, "with_it": 4.62}, "to_the_nearest_spectators_Å": ["O3–H(l) 2.86", "C4–H(l) 2.91", "O3–H(l) 2.94"], "structure_Å": "Co1 0.00 0.00 2.02; C2 -0.30 1.63 1.21; O3 -0.35 2.84 1.62; C4 -0.04 -1.77 2.36; O5 -0.07 -2.85 2.75; C6 1.54 0.46 2.80; O7 2.48 0.75 3.39; C8 -1.34 0.36 3.14; O9 -2.17 0.63 3.89; Co(s) -0.43 0.90 -0.45; Si(s) 1.46 -0.29 -0.04; Si(s) -0.43 3.21 -0.19; H(l) 1.46 4.82 0.64; H(l) 2.12 -2.78 0.69; H(l) -2.95 3.83 0.70"}, "run_times": ["a search for a fragment's layers with the learned potential PET-MAD (134 atoms): 1,707 s on 16 vCPUs (AMD EPYC).", "anneals by molecular dynamics, and relaxations with a learned potential, and not DFT (117 atoms): 96 s on one shared H100.", "relaxations with a learned potential, and not DFT, 2 runs (117 to 126 atoms): 1 to 2 s each on one shared H100.", "rev-vdW-DF2 relaxation of a slab in our DFT code, 11 runs (117 to 126 atoms): 57 to 368 s each on 16 vCPUs (AMD EPYC, Intel Xeon).", "rev-vdW-DF2 single point on a slab in our DFT code, with a search for lower electronic states, 4 runs (117 to 126 atoms): 34 to 390 s each on 16 vCPUs (AMD EPYC).", "a search for a fragment's poses with the learned potential PET-MAD (117 atoms): 2,709 s on 16 vCPUs (AMD EPYC).", "a search for a fragment's poses among spectators with the learned potential PET-MAD (126 atoms): 1,508 s on 16 vCPUs (Intel Xeon).", "r²SCAN+rVV10 single point on a slab in our DFT code, with a search for lower electronic states, 2 runs (117 to 126 atoms): 185 to 374 s each on 16 vCPUs (AMD EPYC, Intel Xeon).", "optB88-vdW single point on a slab in our DFT code, with a search for lower electronic states, 2 runs (117 to 126 atoms): 124 to 145 s each on 16 vCPUs (Intel Xeon).", "RPBE single point on a slab in our DFT code, with a search for lower electronic states, 2 runs (117 to 126 atoms): 55 to 118 s each on 16 vCPUs (AMD EPYC, Intel Xeon).", "rev-vdW-DF2 force constants of an adsorbate by finite differences in our DFT code, 2 runs (126 atoms): 451 to 1,626 s each on 16 vCPUs (AMD EPYC, Intel Xeon).", "rev-vdW-DF2 relaxation with a molecule's height held in our DFT code, with the learned potential PET-MAD choosing the steps, 2 runs (126 atoms): 565 to 687 s each on 16 vCPUs (AMD EPYC).", "rev-vdW-DF2 single point on a slab in our DFT code, with a search for lower electronic states (126 atoms): 763 s on 32 vCPUs (Intel Xeon).", "r²SCAN+rVV10 single point on a slab in our DFT code, with a search for lower electronic states (126 atoms): 389 s on 32 vCPUs (Intel Xeon).", "optB88-vdW single point on a slab in our DFT code, with a search for lower electronic states (126 atoms): 198 s on 32 vCPUs (AMD EPYC).", "RPBE single point on a slab in our DFT code, with a search for lower electronic states (126 atoms): 171 s on 32 vCPUs (AMD EPYC)."]}